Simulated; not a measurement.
{"film": "amorphous In–Ga–Zn oxide (In:Ga:Zn = 4:2:3)", "defect": "one added H", "method": "Plane-wave PAW DFT in VASP 6.6.1, with the potentials In_d, Ga_d_GW, Zn, O and H, at 450 eV, in a periodic amorphous cell of about 72 metal atoms, made self-consistent at the one k-point (¼, ¼, ¼). Each run begins with a rough one in PBEsol, which in a charged cell gives a BRMIX warning, as it starts from neutral atoms. Every run is a single point at a structure that r²SCAN relaxed in our DFT code, in a cell that a learned potential had quenched. A defect's structure is a minimum from a search about one site. It needn't be the lowest there, nor its charge the stable one. The cell has one defect for about 100 O, and a uniform background cancels any charge. Its O are matched to the perfect film's by the least movement, which also names any vacant site, and a distance from the defect is from the nearest of that site and its H. r²SCAN and LAK are meta-GGAs, and HSE06 is a screened hybrid. A shift is a core electron's binding energy, as XPS sees it, less its element's mean in the perfect cell. An initial-state shift has no hole, and is that of the depth of r²SCAN's 1s level, for the metals too. A shift with the hole comes from the cost in total energy of taking an electron from one atom's O 1s, In 3d, Ga 2p or Zn 2p shell and out of the cell, while the valence electrons relax, without spin, and the atoms and the other core electrons are held. That cost less the 1s level's depth is set against its mean over eight O, or two atoms of that metal, drawn at random from the perfect cell, and the difference is added to the initial-state shift. A defect's cell is aligned with the perfect one on the levels of the half of the atoms that lie furthest from the defect. The atoms described are any hydroxyl's O, the nearest metal to any H on metal and, where electrons are trapped, the nearby metal or pair of metals whose spheres gain most s electrons in r²SCAN. Beside an H, those must also match the metals that hold the electrons in our DFT code. If that leaves no O or no metal, the most changed one is added, which is that within 4 Å whose 1s level the defect moves most, up or down. In, Ga and Zn count as bonded to O within 2.65, 2.35 and 2.5 Å, and to H within 2.45, 2.2 and 2.25, and H to O within 1.3.", "film's_making": "The film is modelled by 6 cubic, periodic and stoichiometric cells of 168 atoms, with no surface and no hydrogen of their own. A learned potential cooled each from a melt, at 10 K/ps from 1,900 to 700 K, at no pressure. 2 more of this film's cells were dropped for beginning to crystallise. r²SCAN relaxed the cells to zero pressure, though a cube keeps a shear stress of about 1 GPa, and aged them: it put a vacancy (neutral, and +2) or a proton at each O, or a hydride beside each metal atom, relaxed, undid that and relaxed again, and kept any form that was over 0.04 eV lower with no O–O or metal–metal bond. A wider search can still find lower ones. A sputtered or ALD film isn't made so, and its structure may differ.", "known_errors": "An initial-state shift can have the wrong sign beside a defect: in our first 450 or so defects, r²SCAN's hole added 0.4 to 1.0 eV at a hydroxyl, and took 0.3 to 1.0 eV from a metal with trapped electrons, 0.2 ± 0.1 from a hydride's metal and 0.1 ± 0.2 from an O beside a vacancy. Beside a charged defect that was alone, with no free carriers, the shifts would be roughly 0.2 eV higher for each positive charge and lower for each negative one, which can be 100% of them, and that isn't added. The few drawn atoms leave the zero of the shifts with a hole unsure by about 0.04 eV, or 8% of a shift of 0.5 eV. In five defects' cells, a cutoff of 600 eV or four k-points moved r²SCAN's shifts by at most 0.01 eV, or 2% of their mean size. Between gases, such shifts were within about 5% of those of PySCF with all electrons, though each metal had only two or three gases. No larger cell was tried, and no second code has repeated a film.", "lab_check": "Against hydroxyls' measured O 1s shifts in eight crystalline hydroxides and oxyhydroxides, r²SCAN's were 14% (0.16 eV) off on average, mostly too small, which passes our bar of 25%. LAK's and HSE06's were 12% off. In amorphous InGaZnO₄, ZnGa₂O₄ and ZnAl₂O₄, seven separations of O 1s from a metal's line, less the same in that metal's own oxide, were 92% (0.23 eV) off in r²SCAN, which misses that bar, though the sources themselves scatter by 0.1 to 0.3 eV. The shifts of metal–metal bonds in GaSe and InSe had the right sign and were 33% too small, but are too few for a test. No shift at a vacancy or a hydride was checked.", "series": "XPS shifts: added H atoms in amorphous In–Ga–Zn oxide (In:Ga:Zn = 4:2:3)", "cell": {"name": "cell 1, site 167", "atoms_with_no_defect": "In32 Ga16 Zn24 O96", "side_Å": 12.83, "film's_density_g/cm³": 6.04}, "charge": "−1", "hydrogen_is": "H on metal", "atoms_within_4_Å_of_the_defect_or_described_below,_by_their_numbers_in_this_cell,_xyz_in_Å": "H 168: 0.00 0.00 0.00; In 11: -1.51 1.01 -0.04; In 19: 1.67 1.16 0.07; Ga 38: 0.81 -1.58 -1.21; O 167: -0.72 -2.10 -0.29; O 88: 2.15 -0.86 -0.12; O 103: 0.17 2.11 -1.13; O 160: -1.62 -0.16 2.03; O 149: 0.51 1.77 1.88; In 10: -0.44 -1.93 1.74; O 90: -2.02 0.27 -1.95; O 128: 0.56 -0.79 -2.86; O 112: 1.24 -1.01 2.72; In 25: -0.16 0.64 3.44; O 80: 2.57 1.38 -2.00; O 132: -1.84 3.02 0.62; In 4: 0.75 1.41 -3.21; O 130: -3.68 0.60 0.10; Ga 34: -0.29 3.39 1.68; In 9: 2.86 -1.96 1.58; O 105: 1.65 -3.19 -1.49; Zn 70: -3.54 -0.61 1.59", "about_this_form": ["This form came from a search for H on metal, which usually isn't the lowest at this charge: in r²SCAN a hydroxyl beside a metal–metal bond is often lower."], "atoms": [{"line": "O 1s of atom 103", "is": "the most changed O within 4 Å", "neighbours_(and_how_many_O_each_metal_has)": "In at 2.10 Å (6 O), In at 2.15 Å (5 O), In at 2.27 Å (6 O), In at 2.28 Å (5 O)", "from_the_defect_Å": 2.4, "in_the_perfect_film": "In at 2.10 Å (5 O), In at 2.16 Å (5 O), In at 2.24 Å (6 O), In at 2.32 Å (6 O)", "moved_from_there_Å": 0.23, "initial-state_shift_in_r²SCAN_eV": -0.36, "of_which_the_change_from_the_perfect_film_eV": -0.53, "shift_with_the_hole_eV": {"r²SCAN": -0.54, "LAK": -0.56, "HSE06": -0.52}}, {"line": "In 3d of atom 11", "is": "the nearest metal to an H on metal", "neighbours": "O at 2.12, 2.14, 2.21, 2.28 and 2.37 Å; H at 1.82 Å; nearest metal Zn at 3.06 Å", "from_the_defect_Å": 1.82, "in_the_perfect_film": "O at 2.09, 2.13, 2.16, 2.18 and 2.18 Å; nearest metal Zn at 2.99 Å", "moved_from_there_Å": 0.05, "initial-state_shift_in_r²SCAN_eV": -0.04, "of_which_the_change_from_the_perfect_film_eV": -0.21, "shift_with_the_hole_eV": {"r²SCAN": -0.23, "LAK": -0.24, "HSE06": -0.24}}], "other_atoms_within_4_Å": {"columns": "the atom (and its neighbours), its distance from the defect in Å, its initial-state shift in r²SCAN, and the change in that from the perfect film, in eV", "rows": ["In 19 (5 O and 1 H, was 5 O) 2.03 -0.04 -0.11", "Ga 38 (4 O and 1 H, was 4 O) 2.15 -0.10 -0.10", "O 167 (In2Ga) 2.24 -0.08 -0.23", "O 88 (In2Ga) 2.32 -0.17 -0.43", "O 160 (In3Zn) 2.60 -0.07 -0.31", "O 149 (In2Ga) 2.63 -0.23 -0.28", "In 10 (5 O) 2.64 0.07 -0.14", "O 90 (In2Ga) 2.83 -0.62 -0.12", "O 128 (In3Ga) 3.02 0.26 -0.16", "O 112 (In3Zn) 3.15 0.01 -0.19", "In 25 (6 O, was 5 O) 3.51 0.17 -0.13", "O 80 (In3Zn) 3.54 -0.40 -0.22", "O 132 (InGaZn2) 3.59 0.25 -0.01", "In 4 (6 O) 3.59 0.14 -0.06", "O 130 (In2GaZn) 3.73 -0.07 0.00", "Ga 34 (4 O) 3.79 -0.02 -0.12", "In 9 (6 O) 3.81 0.06 -0.19", "O 105 (Ga2Zn) 3.89 -0.36 -0.24", "Zn 70 (4 O) 3.92 -0.22 -0.05"]}, "initial-state_shifts_in_r²SCAN_of_the_cell's_96_O": {"mean_change_from_the_perfect_film_of_the_12_within_4_Å_eV": -0.23, "greatest_eV": {"here": 0.59, "at_the_same_sites_in_the_perfect_film": 0.69}, "number_over_+0.8_eV": {"here": 0, "at_the_same_sites_in_the_perfect_film": 0}}, "rough_addition_to_the_shifts_beside_the_defect_if_it_were_alone,_with_no_background_or_free_carriers,_as_a_point_charge_in_the_film's_calculated_static_permittivity_eV": -0.2, "mean_seconds_for_one_hole_on_16_vCPUs,_with_the_last_two_starting_from_r²SCAN's_orbitals": {"the start in PBEsol": 264, "r²SCAN": 519, "LAK": 539, "HSE06": 2570}, "run_times": ["r²SCAN ground state, with core levels and field gradients, in VASP, 2 runs (168 to 169 atoms): 425 to 766 s each on 16 vCPUs (Intel Xeon).", "single points with a core hole in r²SCAN, then LAK, then HSE06, in VASP, 2 runs (169 atoms): 3,588 to 4,198 s each on 16 vCPUs (Intel Xeon).", "LAK ground state, with core levels and field gradients, in VASP (169 atoms): 1,035 s on 16 vCPUs (AMD EPYC).", "HSE06 ground state, with core levels and field gradients, in VASP (169 atoms): 2,973 s on 16 vCPUs (Intel Xeon)."]}